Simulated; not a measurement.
{"formula": "MgAg9In2", "space_group": "P4/mmm", "property": "electric field gradients and quadrupole couplings", "method": {"name": "r²SCAN", "program": "dft", "known_error": "In our tests on 74 crystals, 83 quadrupole couplings of various elements lay typically 10% from the measured ones, and within 25% four times in five, though small ones can be far off."}, "notes": ["Spin–orbit coupling is left out, which can move the gradients at and beside In. In our tests it moved some heavy elements' by next to nothing, and Bi's in Bi₂Se₃ by over half."], "caution": "Some of these results are doubtful; see the notes after them.", "values": {"sites": null}, "structure": {"cell": {"a": 4.194, "c": 12.316}, "sites": [["Mg", "1a", 0, 0, 0], ["Ag", "1c", 0.5, 0.5, 0], ["Ag", "2e", 0, 0.5, 0.5], ["Ag", "2h", 0.5, 0.5, 0.3311], ["Ag", "4i", 0, 0.5, 0.1625], ["In", "2g", 0, 0, 0.3316]], "relaxed_in": "r²SCAN", "starting_structure": "a calculated one from the Alexandria database"}, "ground_state": {"method": "r²SCAN", "program": "dft", "energy_above_hull_meV_per_atom": 7, "magnetic_order": "none"}, "notes_on_the_results": {"notes": ["The gradients are for atoms at rest. Vzz is the tensor's principal value of largest size, in 10²¹ V/m², and η its asymmetry. C_Q is the size of eQVzz/h, for ¹¹⁵In, which has spin 9/2 and Q = +772 mb (Stone, IAEA, INDC(NDS)-0833, 2021). A site's number counts its element's sites in the structure's order. None is given as a value, since a gradient at In didn't settle.", "The gradient at In didn't settle, since its Vzz of about −0.07 changes by 0.05 on a coarser mesh of k-points.", "Vzz at other sites: Mg +0.31, Ag1 −2.77, Ag2 −2.68, Ag3 −2.36, Ag4 −3.57.", "At another element's site that isn't called unsure, a coarser mesh of k-points may change the gradient by up to a quarter, or by 0.04 × 10²¹ V/m² where it is small."]}, "run_times": {"this_property": ["r²SCAN single point with electric field gradients (12 atoms, 864 k-points): 12 s on 16 vCPUs (AMD EPYC).", "r²SCAN single point with electric field gradients (12 atoms, 392 k-points): 16 s on 4 vCPUs (AMD EPYC).", "Together these used 4.3 vCPU-minutes."]}}